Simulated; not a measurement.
{"formula": "TiNiIrAl", "space_group": "F-43m", "property": "relaxed structure and formation energy", "method": {"name": "r²SCAN", "program": "dft", "known_error": "On alloys and other crystals with few anions or none in our tests, it missed measured formation enthalpies by 0.05 eV per atom and volumes by 1.5% on average. Its competing phases and elements may have used one too. Put on one zero, their energies agreed within 0.13 meV per atom in nine of ten, but about one magnetic run in fifty ended in another state."}, "notes": ["A learned potential took the relaxation's first steps, and DFT finished it. No distortion of lower symmetry was looked for, except any that an order of spins or orbitals brings, so the crystal may be unstable against one.", "The values with spin–orbit coupling rest on a further run, with no atom moved and the spins started along c. All the others leave it out.", "The hull is built from a list of measured and predicted phases of these elements, in the same method. Most of those were relaxed by a learned potential and then loosely by DFT, which in a few left the potential's cell as it was.", "In our tests the cohesive energies of 22 transition metals missed by 0.4 eV per atom on average, and a compound carries its elements' errors in proportion.", "The formation energy is relative to ω-Ti (lower in r²SCAN than its usual form), ferromagnetic fcc Ni, fcc Ir and fcc Al.", "Our list of phases has no other structure of this formula, so none was compared.", "Its gap is called direct or indirect in the zone of the magnetic cell, which is twice as large as the crystal's primitive cell and folds its bands.", "r²SCAN can choose the wrong magnetic order, or give one to a crystal that really has none."], "caution": "Some of these results are doubtful; see the notes after them.", "values": {"formation_energy_eV_per_atom": -0.875, "energy_above_hull_meV_per_atom": 0, "cohesive_energy_eV_per_atom": 5.89, "band_gap_eV": 0.27, "gap_is_direct": false, "least_direct_gap_eV": 0.5, "density_g_per_cm3": 10.01, "volume_Å3_per_atom": 13.51, "magnetic_order": "antiferromagnetic", "kind_of_order_is_decided_in_this_method": true, "net_moment_μB_per_formula_unit": 0.0, "formation_energy_with_spin_orbit_eV_per_atom": -0.868, "band_gap_with_spin_orbit_eV": 0.21, "dimensions_of_bonding": 3, "is_polar": false, "nearest_neighbours_Å": {"Ni–Al": 2.6, "Ti–Ir": 2.6, "Ti–Ni": 2.6}, "neighbours": {"Ti": "4 Ni at 2.60 Å, 4 Ir at 2.60 Å and 6 Al at 3.00 Å", "Ni": "4 Ti at 2.60 Å, 4 Al at 2.60 Å and 6 Ir at 3.00 Å", "Ir": "4 Ti at 2.60 Å, 4 Al at 2.60 Å and 6 Ni at 3.00 Å", "Al": "4 Ni at 2.60 Å, 4 Ir at 2.60 Å and 6 Ti at 3.00 Å"}, "lowest_mixture_of_other_formulas": [{"formula": "Ir2TiAl", "space_group": "I4/mmm", "share_of_atoms": 0.5, "formation_energy_eV_per_atom": -1.078, "structure_is_from": "OQMD"}, {"formula": "Ni2TiAl", "space_group": "Fm-3m", "share_of_atoms": 0.5, "formation_energy_eV_per_atom": -0.636, "structure_is_from": "the Materials Project"}], "energy_above_that_mixture_meV_per_atom": -18}, "structure": {"cell": {"a": 6.001}, "sites": [["Ti", "4a", 0, 0, 0], ["Ni", "4c", 0.25, 0.25, 0.25], ["Ir", "4d", 0.75, 0.75, 0.75], ["Al", "4b", 0.5, 0.5, 0.5]], "relaxed_in": "r²SCAN", "before_relaxation": {"source": "a calculated one from the Open Quantum Materials Database", "space_group": "F-43m", "cell": {"a": 6.033}, "sites": [["Ti", "4a", 0, 0, 0], ["Ni", "4c", 0.25, 0.25, 0.25], ["Ir", "4d", 0.75, 0.75, 0.75], ["Al", "4b", 0.5, 0.5, 0.5]]}}, "notes_on_the_results": {"notes": ["Calculated moments can open a gap as narrow as this crystal's in one that is really a metal, as r²SCAN's do in TaSe₂, though a real gap may also be wider."]}, "run_times": {"relaxation_and_ground_state": ["The learned potential PET-OMat, first guess at the structure, which DFT may not use (4 atoms): 9 s on 4 vCPUs (AMD EPYC).", "r²SCAN single point, 10 runs: from 4 s (4 atoms, 6×6×6 k-mesh, spin-polarised) to 22 s (8 atoms, 432 k-points, spin-polarised, light settings) on 4 vCPUs (AMD EPYC), summing to 90 s.", "r²SCAN relaxation, 4 runs (4 atoms, 9×9×9 k-mesh): from 5 s (4 steps) to 13 s (spin-polarised, 5 steps) on 4 vCPUs (AMD EPYC), summing to 34 s.", "r²SCAN relaxation, 2 runs (4 atoms, 16×16×16 k-mesh, spin-polarised, 4 steps): 12 to 15 s each on 16 vCPUs (AMD EPYC).", "r²SCAN single point with band energies, 2 runs (8 atoms, 392 k-points, spin-polarised): 12 s (bands at 114 k-points) and 19 s (bands at 152 k-points) on 16 vCPUs (AMD EPYC).", "r²SCAN single point with band energies, 3 runs (8 atoms, spin-polarised): from 11 s (108 k-points, bands at 11 k-points) to 24 s (392 k-points, bands at 12 k-points) on 4 vCPUs (AMD EPYC), summing to 55 s.", "r²SCAN+SOC single point with band energies (8 atoms, 108 k-points, bands at 11 k-points): 2.7 min on 4 vCPUs (AMD EPYC).", "Together these used 39 vCPU-minutes."]}}